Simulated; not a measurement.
{"material": "La₃In on c-BN(110)", "family": "contacts to nitride semiconductors", "design": {"semiconductor": "c-BN", "face": "(110)", "contact": "La3In"}, "name": "La₃In on c-BN(110)", "semiconductor": "c-BN", "semiconductor_face": "(110)", "contact": "La3In", "contact_structure": "relaxed from COD 1538828", "contact_space_group": "Pm-3m", "spin": "none, so any magnetic order is left out", "terminating_element": null, "segregated_element": null, "method": "Periodic cells of alternating semiconductor and contact, each with two interfaces and its own orientation of the contact, which takes the strain. The learned potential PET-MAD chose each cell's endings and arrangement. Our DFT code then relaxed all but the semiconductor's middle in r²SCAN (PAW, 480 eV). A barrier joins r²SCAN's Fermi level to the bulk's HSE06 band edges through the electrostatic potential in that middle, with spin–orbit coupling in the valence edge. It and the interface energy are means of the cell's two interfaces. The interface energy is against the bulk semiconductor and the strained contact, whose strain energy is the learned potential's, at the chemical potentials given, which are in the middle of any range that is left free, and against the pure element for any added atoms. That with no reservoir has each cell at the potentials that favour it least, of those that the two crystals allow. A relaxation has settled once its forces are under 0.12 eV/Å and the next step promises under 0.03 eV, or once they are under 0.35 eV/Å and two steps have gained under 0.03 eV.", "check_against_measurements": {"summary": "This method failed its comparison with measurements on such contacts. Against published electron barriers of 13 contacts on GaN and AlN, it was 1.16 eV off (root mean square), though studies of n-type and p-type layers differ by more than that among themselves. Within one study, the difference between two contacts was 1.00 eV off, which is worse than the 0.42 eV of predicting none. AlGaN₂, BN, most compounds and interface energies are unchecked. That comparison came before the search was made to favour stoichiometric faces, and a rerun of most of its cases was still worse than predicting none. The calculated gaps of GaN and AlN are 3.15 and 5.61 eV, against a measured 3.43 (Liu et al., MRS Proceedings) and 6.02 (Physical Review B 82, 075208, 2010). So these values are this method's, and aren't known to be a real contact's.", "properties": {}}, "notes": ["with one cell, the barrier is that of the arrangement found, and another search could give a different one", "every interface is clean and at 0 K; the search lets the outer 3 to 4 Å of each crystal mix, which for a reactive metal can take up most or all of the contact, as that may be only 11 Å thick", "the search is short and can miss the lowest arrangement, and the barriers have no image lowering or band bending", "the k-mesh is shifted to leave out the zone's centre, so states at a band's very edge aren't sampled; a negative barrier means that the Fermi level lies in the band, and its size is rough", "VASP supplied the band edges' small steps from the k-mesh to the true extrema, and the spin–orbit shift", "in choosing the cells, any more or less N than a stoichiometric face has was priced at whichever end of the semiconductor's range of chemical potentials favours it least"], "electron_barrier_eV": 2.76, "hole_barrier_eV": 3.02, "hse06_band_gap_eV": 5.78, "interface_energy_J_per_m2": 2.58, "interface_energy_with_no_reservoir_J_per_m2": 2.69, "values_are": "means over the cells", "cells_without_a_result": 0, "barrier_standard_error_eV": 0.27, "barrier_standard_error_is": "from the 0.27 eV by which such a contact's cells usually scatter", "chemical_potentials_against_the_elements_eV": {"B": -1.32, "N": -1.32, "La": -0.26, "In": -0.79}, "cells": [{"contact_face": "(110)", "contact_strains_percent": [0.7, 0.7], "area_angstrom2": 36.9, "formula": "B64In4La14N64", "electron_barrier_eV": 2.76, "hole_barrier_eV": 3.02, "interface_energy_J_per_m2": 2.58, "k_mesh": [6, 4, 1], "largest_force_eV_per_angstrom": 0.237, "relaxation_settled": true, "thickest_mixed_layer_angstrom": 0.0, "contact_atoms": 18, "contact_atoms_over_3.6_angstrom_from_the_semiconductors": 14, "structure_from_the_learned_potential": {"lattice_angstrom": [[5.11, 0.0, 0.0], [0.0, 7.227, 0.0], [-1.302, 1.831, 38.155]], "species": ["La", "In", "La", "La", "N", "N", "N", "N", "B", "B", "B", "B", "N", "N", "B", "N", "N", "B", "B", "B", "N", "N", "N", "N", "B", "B", "B", "B", "N", "N", "N", "B", "N", "B", "B", "B", "B", "B", "N", "N", "B", "N", "N", "B", "N", "N", "N", "N", "B", "B", "B", "B", "N", "N", "N", "N", "B", "B", "B", "B", "N", "N", "N", "N", "B", "B", "B", "B", "N", "N", "N", "N", "B", "B", "B", "B", "N", "N", "N", "N", "B", "B", "B", "B", "N", "N", "N", "N", "B", "B", "B", "B", "B", "B", "B", "N", "N", "N", "N", "B", "B", "B", "N", "N", "B", "B", "N", "N", "B", "B", "B", "B", "N", "N", "N", "N", "B", "B", "N", "B", "B", "N", "N", "N", "B", "B", "B", "B", "N", "N", "N", "N", "La", "La", "In", "La", "La", "La", "In", "La", "La", "La", "In", "La", "La", "La"], "cartesian_positions_angstrom": [[3.818, 4.935, -14.11], [3.822, 1.323, -13.544], [1.28, 3.202, -11.768], [1.267, 6.983, -11.74], [2.551, 6.255, -9.578], [2.56, 2.638, -9.587], [0.006, 2.622, -9.589], [5.124, 6.24, -9.584], [1.289, 1.826, -9.448], [1.288, 5.453, -9.423], [3.834, 1.959, -9.381], [3.835, 5.59, -9.356], [3.838, 0.862, -8.342], [3.837, 4.478, -8.349], [5.12, 3.579, -8.304], [1.282, 4.451, -8.297], [1.278, 0.843, -8.298], [2.548, -0.019, -8.285], [0.014, -0.027, -8.294], [2.556, 3.581, -8.299], [5.107, 2.681, -7.024], [5.115, 6.298, -7.02], [2.552, 6.301, -7.02], [2.562, 2.685, -7.022], [1.283, 1.788, -6.99], [3.831, 5.407, -6.986], [1.282, 5.4, -6.988], [3.833, 1.792, -6.987], [3.84, 4.503, -5.75], [1.275, 4.499, -5.749], [3.83, 0.887, -5.753], [0.003, -0.009, -5.726], [1.28, 0.89, -5.744], [2.561, 3.604, -5.73], [5.111, 3.603, -5.738], [2.554, -0.012, -5.728], [1.281, 1.804, -4.458], [3.837, 5.414, -4.46], [2.558, 6.316, -4.468], [2.555, 2.706, -4.466], [1.279, 5.413, -4.461], [0.001, 6.317, -4.466], [5.111, 2.708, -4.478], [3.833, 1.806, -4.463], [3.832, 4.517, -3.194], [3.832, 0.903, -3.194], [1.278, 4.517, -3.194], [1.278, 0.903, -3.194], [0.0, 0.0, -3.194], [0.0, 3.613, -3.194], [2.555, 0.0, -3.194], [2.555, 3.613, -3.194], [0.0, 6.323, -1.916], [0.0, 2.71, -1.916], [2.555, 6.323, -1.916], [2.555, 2.71, -1.916], [1.278, 1.807, -1.916], [1.278, 5.42, -1.916], [3.832, 1.807, -1.916], [3.832, 5.42, -1.916], [1.278, 0.903, -0.639], [1.278, 4.517, -0.639], [3.832, 0.903, -0.639], [3.832, 4.517, -0.639], [2.555, 3.613, -0.639], [2.555, 7.227, -0.639], [5.11, 3.613, -0.639], [5.11, 7.227, -0.639], [2.555, 2.71, 0.639], [2.555, 6.323, 0.639], [0.0, 2.71, 0.639], [0.0, 6.323, 0.639], [3.832, 5.42, 0.639], [3.832, 1.807, 0.639], [1.278, 5.42, 0.639], [1.278, 1.807, 0.639], [3.832, 4.517, 1.916], [3.832, 0.903, 1.916], [1.278, 4.517, 1.916], [1.278, 0.903, 1.916], [0.0, 0.0, 1.916], [0.0, 3.613, 1.916], [2.555, 0.0, 1.916], [2.555, 3.613, 1.916], [0.0, 6.323, 3.194], [0.0, 2.71, 3.194], [2.555, 6.323, 3.194], [2.555, 2.71, 3.194], [1.278, 1.807, 3.194], [1.278, 5.42, 3.194], [3.832, 1.807, 3.194], [3.832, 5.42, 3.194], [2.561, 3.614, 4.46], [0.006, 0.002, 4.447], [0.003, 3.61, 4.46], [3.836, 4.521, 4.469], [1.281, 4.517, 4.471], [1.282, 0.901, 4.474], [3.835, 0.899, 4.471], [2.558, 0.001, 4.457], [1.276, 5.418, 5.73], [3.832, 1.801, 5.731], [2.557, 2.703, 5.752], [0.004, 6.326, 5.74], [1.283, 1.803, 5.732], [3.84, 5.42, 5.731], [0.001, 2.698, 5.751], [2.556, 6.313, 5.746], [2.556, 3.615, 6.983], [2.559, -0.003, 6.985], [5.112, -0.006, 6.99], [0.0, 3.61, 6.989], [3.834, 0.889, 7.023], [1.28, 4.509, 7.024], [1.28, 0.887, 7.022], [3.83, 4.508, 7.024], [1.266, 5.411, 8.292], [3.84, 5.411, 8.291], [-0.001, 6.277, 8.296], [3.839, 1.792, 8.3], [1.272, 1.789, 8.298], [0.003, 2.66, 8.298], [2.551, 6.292, 8.345], [2.554, 2.685, 8.341], [2.552, 3.803, 9.346], [2.552, 0.185, 9.366], [5.105, 3.657, 9.432], [-0.004, 0.031, 9.458], [1.262, 4.458, 9.581], [3.834, 0.846, 9.587], [1.268, 0.845, 9.584], [3.839, 4.461, 9.584], [5.098, 5.216, 11.74], [5.099, 1.438, 11.764], [2.54, 6.772, 13.53], [2.54, 3.164, 14.102], [5.099, 0.88, 15.406], [5.085, 4.542, 15.444], [2.53, 3.043, 17.394], [2.525, 6.666, 17.185], [5.077, 5.054, 19.068], [5.083, 1.424, 19.073], [2.522, 6.661, 20.753], [2.52, 3.046, 20.941], [5.074, 0.975, 22.708], [5.071, 4.525, 22.741]]}, "structure_relaxed_in_r2scan": {"lattice_angstrom": [[5.11, 0.0, 0.0], [0.0, 7.227, 0.0], [-1.287, 1.646, 38.559]], "species": ["La", "In", "La", "La", "N", "N", "N", "N", "B", "B", "B", "B", "N", "N", "B", "N", "N", "B", "B", "B", "N", "N", "N", "N", "B", "B", "B", "B", "N", "N", "N", "B", "N", "B", "B", "B", "B", "B", "N", "N", "B", "N", "N", "B", "N", "N", "N", "N", "B", "B", "B", "B", "N", "N", "N", "N", "B", "B", "B", "B", "N", "N", "N", "N", "B", "B", "B", "B", "N", "N", "N", "N", "B", "B", "B", "B", "N", "N", "N", "N", "B", "B", "B", "B", "N", "N", "N", "N", "B", "B", "B", "B", "B", "B", "B", "N", "N", "N", "N", "B", "B", "B", "N", "N", "B", "B", "N", "N", "B", "B", "B", "B", "N", "N", "N", "N", "B", "B", "N", "B", "B", "N", "N", "N", "B", "B", "B", "B", "N", "N", "N", "N", "La", "La", "In", "La", "La", "La", "In", "La", "La", "La", "In", "La", "La", "La"], "cartesian_positions_angstrom": [[3.826, 5.094, -14.21], [3.827, 1.502, -13.851], [1.276, 3.252, -11.699], [1.28, 6.974, -11.683], [2.555, 6.292, -9.567], [2.553, 2.662, -9.568], [-0.002, 2.662, -9.568], [5.107, 6.291, -9.568], [1.276, 1.83, -9.492], [1.276, 5.438, -9.542], [3.831, 1.999, -9.352], [3.831, 5.622, -9.366], [3.829, 0.895, -8.317], [3.832, 4.508, -8.331], [5.118, 3.615, -8.33], [1.277, 4.487, -8.315], [1.274, 0.871, -8.3], [2.544, -0.004, -8.325], [0.004, -0.003, -8.327], [2.546, 3.614, -8.328], [5.108, 2.705, -7.021], [5.108, 6.316, -7.021], [2.555, 6.317, -7.018], [2.554, 2.706, -7.018], [1.277, 1.798, -7.019], [3.831, 5.424, -7.008], [1.277, 5.41, -7.025], [3.831, 1.812, -7.004], [3.834, 4.507, -5.75], [1.277, 4.506, -5.746], [3.83, 0.894, -5.747], [-0.001, -0.01, -5.748], [1.276, 0.894, -5.744], [2.554, 3.606, -5.746], [5.111, 3.604, -5.748], [2.552, -0.01, -5.745], [1.278, 1.804, -4.472], [3.833, 5.415, -4.473], [2.556, 6.318, -4.464], [2.557, 2.706, -4.464], [1.276, 5.417, -4.473], [-0.002, 6.32, -4.466], [5.109, 2.706, -4.465], [3.832, 1.802, -4.472], [3.832, 4.517, -3.194], [3.832, 0.903, -3.194], [1.278, 4.517, -3.194], [1.278, 0.903, -3.194], [0.0, 0.0, -3.194], [0.0, 3.613, -3.194], [2.555, 0.0, -3.194], [2.555, 3.613, -3.194], [0.0, 6.323, -1.916], [0.0, 2.71, -1.916], [2.555, 6.323, -1.916], [2.555, 2.71, -1.916], [1.278, 1.807, -1.916], [1.278, 5.42, -1.916], [3.832, 1.807, -1.916], [3.832, 5.42, -1.916], [1.278, 0.903, -0.639], [1.278, 4.517, -0.639], [3.832, 0.903, -0.639], [3.832, 4.517, -0.639], [2.555, 3.613, -0.639], [2.555, 7.227, -0.639], [5.11, 3.613, -0.639], [5.11, 7.227, -0.639], [2.555, 2.71, 0.639], [2.555, 6.323, 0.639], [0.0, 2.71, 0.639], [0.0, 6.323, 0.639], [3.832, 5.42, 0.639], [3.832, 1.807, 0.639], [1.278, 5.42, 0.639], [1.278, 1.807, 0.639], [3.832, 4.517, 1.916], [3.832, 0.903, 1.916], [1.278, 4.517, 1.916], [1.278, 0.903, 1.916], [0.0, 0.0, 1.916], [0.0, 3.613, 1.916], [2.555, 0.0, 1.916], [2.555, 3.613, 1.916], [0.0, 6.323, 3.194], [0.0, 2.71, 3.194], [2.555, 6.323, 3.194], [2.555, 2.71, 3.194], [1.278, 1.807, 3.194], [1.278, 5.42, 3.194], [3.832, 1.807, 3.194], [3.832, 5.42, 3.194], [2.557, 3.614, 4.467], [0.0, 0.001, 4.468], [0.001, 3.614, 4.47], [3.833, 4.517, 4.469], [1.28, 4.516, 4.468], [1.278, 0.903, 4.469], [3.831, 0.902, 4.468], [2.554, -0.0, 4.468], [1.275, 5.422, 5.744], [3.832, 1.809, 5.744], [2.554, 2.713, 5.748], [-0.001, 6.326, 5.747], [1.276, 1.811, 5.744], [3.833, 5.422, 5.745], [-0.002, 2.712, 5.749], [2.554, 6.325, 5.75], [2.553, 3.627, 7.006], [2.554, 0.016, 7.005], [5.109, 0.005, 7.02], [-0.002, 3.615, 7.028], [3.831, 0.911, 7.018], [1.277, 4.521, 7.017], [1.277, 0.912, 7.017], [3.83, 4.521, 7.017], [1.268, 5.424, 8.326], [3.838, 5.424, 8.326], [-0.002, 6.298, 8.298], [3.839, 1.814, 8.331], [1.268, 1.814, 8.331], [-0.001, 2.687, 8.314], [2.553, 6.322, 8.317], [2.554, 2.71, 8.328], [2.554, 3.818, 9.368], [2.553, 0.193, 9.358], [5.109, 3.639, 9.539], [-0.002, 0.028, 9.49], [1.278, 4.49, 9.565], [3.83, 0.859, 9.569], [1.277, 0.859, 9.569], [3.829, 4.489, 9.565], [5.107, 5.182, 11.686], [5.108, 1.46, 11.693], [2.55, 6.829, 13.824], [2.552, 3.212, 14.194], [5.105, 1.159, 15.662], [5.102, 4.879, 15.572], [2.546, 3.144, 17.496], [2.545, 6.753, 17.498], [5.099, 5.035, 19.229], [5.098, 1.414, 19.286], [2.543, 6.749, 21.028], [2.543, 3.121, 21.011], [5.097, 1.309, 22.928], [5.096, 4.825, 22.834]]}}], "notes_on_the_results": {"notes": ["the search could add or remove atoms at the chemical potentials given, as if from a reservoir, and the interface energy includes what that gained; had the two crystals been their only source, with pure elements left over, the same cells would give 2.69 J/m², or less if those elements reacted in turn"]}, "run_times": ["structure search with the learned potential PET-MAD (146 atoms): 709 s on 16 vCPUs (AMD EPYC).", "r²SCAN relaxation in our DFT code (146 atoms): 358 s on 16 vCPUs (AMD EPYC).", "r²SCAN single point in our DFT code (146 atoms): 209 s on 16 vCPUs (AMD EPYC)."]}